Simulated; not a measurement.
{"formula": "PtS2", "space_group": "P-3m1", "property": "effective masses", "method": {"name": "r²SCAN+rVV10 without spin–orbit coupling or phonons, as the bare bands' conductivity masses, averaged over each edge's carriers at 300 K", "program": "The DFT code and BoltzTraP2 26.3.1"}, "notes": ["A carrier's mass is the harmonic mean over directions.", "The distance to the next band is the least at one k-point, among the states within 0.1 eV of the edge.", "Spin–orbit coupling on its heavy atoms can change the masses markedly.", "Coordinates of k are in the reciprocal axes of the conventional cell."], "caution": "Some of these results are doubtful; see the notes after them.", "structure": {"cell": {"a": 3.552, "c": 5.127}, "sites": [["Pt", "1a", 0, 0, 0], ["S", "2d", "1/3", "2/3", 0.2391]], "relaxed_in": "r²SCAN+rVV10", "starting_structure": "a measured one from the Crystallography Open Database"}, "values": {"electron_mass_mₑ": 0.35, "electron_masses_by_direction_mₑ": {"in the ab plane": 0.34, "along c": 0.36}, "electron_density_of_states_mass_mₑ": 1.2, "effective_density_of_conduction_states_at_300_K_per_cm3": 3.2e+19, "conduction_bottom_at": "near k = (0, 0.28, 0.29)", "distance_to_the_next_conduction_band_eV": 0.88, "hole_mass_mₑ": 0.78, "hole_masses_by_direction_mₑ": {"in the ab plane": 0.81, "along c": 0.74}, "hole_density_of_states_mass_mₑ": 3.4, "effective_density_of_valence_states_at_300_K_per_cm3": 1.5e+20, "valence_top_at": "near k = (0, 0.17, 0.17)", "distance_to_the_next_valence_band_eV": 0.92}, "ground_state": {"method": "r²SCAN+rVV10", "program": "dft", "energy_above_hull_meV_per_atom": 0, "magnetic_order": "none"}, "notes_on_the_results": {"notes": ["HSE06 puts the valence top at Γ, so the holes' masses may differ from these.", "The gap of these bands, 0.78 eV, is well under HSE06's with spin–orbit coupling, 1.30, so their edges may be other states than the real ones, or have other shapes.", "The remaining notes are on the crystal's structure and ground state.", "At its size, the gap in r²SCAN+rVV10 is typically 20 to 40% too narrow, by our tests, and can be under half the real one."], "on_the_method": {"known_error": "These bands' gap is far from HSE06's, which our tests don't cover, and a light band's mass can then be off by a factor of two or more."}}, "run_times": {"this_property": ["r²SCAN+rVV10 single point with band energies, 6 runs (3 atoms, 450 k-points): from 2 s (bands at 119 k-points) to 3 s (bands at 320 k-points) on 4 vCPUs (AMD EPYC), summing to 16 s.", "BoltzTraP2, band interpolation and Boltzmann transport (3 atoms, 3 bands, 600 irreducible k-points): 15 s on 4 vCPUs (AMD EPYC).", "Together these used 2.1 vCPU-minutes."]}}